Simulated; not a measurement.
{"formula": "Mg4NiPt3", "space_group": "I4/mmm", "property": "plasma frequency and Fermi velocity", "method": {"name": "r²SCAN", "program": "The DFT code and BoltzTraP2 26.3.1", "known_error": "In our tests on 28 metals, its plasma frequencies missed the measured ones by 13% in the median and were mostly too high, most of all in the magnets Fe and FeSn, at 1.7 and 2.6 times the measured."}, "notes": ["BoltzTraP2 interpolated the bands from 2616 irreducible k-points. The sums over the Fermi surface are at 300 K, without spin–orbit coupling. The plasma frequency is Drude's, unscreened. All electrons are taken to have one mean free path λ, which isn't calculated. Correlations that make electrons heavier are left out."], "values": {"plasma_frequency_eV": 6.44, "rms_fermi_velocity_1e5_m_per_s": 8.45, "resistivity_times_mean_free_path_1e-16_ohm_m2": 10.6, "lowest_plasma_frequency_eV": 5.42, "highest_plasma_frequency_eV": 6.9, "resistivity_times_mean_free_path_along_best_axis_1e-16_ohm_m2": 8.8, "resistivity_times_mean_free_path_along_worst_axis_1e-16_ohm_m2": 18.2}, "structure": {"cell": {"a": 4.475, "c": 12.03}, "sites": [["Mg", "8g", 0, 0.5, 0.1237], ["Ni", "2a", 0, 0, 0], ["Pt", "2b", 0, 0, 0.5], ["Pt", "4e", 0, 0, 0.2471]], "relaxed_in": "r²SCAN", "starting_structure": "a calculated one from the Alexandria database"}, "ground_state": {"method": "r²SCAN", "program": "dft", "energy_above_hull_meV_per_atom": 42, "magnetic_order": "none"}, "notes_on_the_results": {"notes": ["The plasma frequency is 6.90 eV in the ab plane and 5.42 along c, with a root mean square of 6.44. On their own k-mesh, these sums have 0.34 states per eV and atom at the Fermi level.", "The resistivity times λ is 8.80 × 10⁻¹⁶ Ω m² in the ab plane and 18.2 along c, with a harmonic mean of 10.6."]}, "run_times": {"this_property": ["r²SCAN single point with band energies, 2 runs (8 atoms, 400 k-points): 13 s (bands at 87 k-points) and 20 s (bands at 161 k-points) on 4 vCPUs (AMD EPYC).", "r²SCAN single point with band energies, 8 runs (8 atoms, 400 k-points): from 8 s (bands at 380 k-points) to 18 s (bands at 1,308 k-points) on 16 vCPUs (AMD EPYC), summing to 99 s.", "BoltzTraP2, band interpolation and Boltzmann transport, 5 runs (8 atoms, 6 bands): from 14 s (87 irreducible k-points) to 58 s (2,616 irreducible k-points) on 4 vCPUs (AMD EPYC), summing to 1.9 min.", "Together these used 36 vCPU-minutes."]}}